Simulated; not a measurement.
{"formula": "Ca8Bi5As", "space_group": "I-4", "property": "plasma frequency and Fermi velocity", "method": {"name": "r²SCAN+rVV10", "program": "The DFT code and BoltzTraP2 26.3.1", "known_error": "In our tests on 28 metals, its plasma frequencies missed the measured ones by 13% in the median and were mostly too high, most of all in the magnets Fe and FeSn, at 1.7 and 2.6 times the measured."}, "notes": ["BoltzTraP2 interpolated the bands from 186 irreducible k-points. The sums over the Fermi surface are at 300 K, without spin–orbit coupling. The plasma frequency is Drude's, unscreened. All electrons are taken to have one mean free path λ, which isn't calculated. Correlations that make electrons heavier are left out."], "caution": "The crystal's structure or ground state is in some doubt; see the notes after the results.", "values": {"plasma_frequency_eV": 1.9, "rms_fermi_velocity_1e5_m_per_s": 2.56, "resistivity_times_mean_free_path_1e-16_ohm_m2": 39.3, "lowest_plasma_frequency_eV": 1.82, "highest_plasma_frequency_eV": 1.95, "resistivity_times_mean_free_path_along_best_axis_1e-16_ohm_m2": 36.6, "resistivity_times_mean_free_path_along_worst_axis_1e-16_ohm_m2": 46.1}, "structure": {"cell": {"a": 9.447, "c": 9.543}, "sites": [["Ca", "8g", 0.0703, 0.1922, 0.3024], ["Ca", "8g", 0.0741, 0.3297, 0.9594], ["Bi", "2a", 0, 0, 0], ["Bi", "8g", 0.122, 0.2519, 0.6308], ["As", "2c", 0, 0.5, 0.25]], "relaxed_in": "r²SCAN+rVV10", "starting_structure": "a calculated one from the Alexandria database"}, "ground_state": {"method": "r²SCAN+rVV10", "program": "dft", "energy_above_hull_meV_per_atom": 19, "magnetic_order": "none"}, "notes_on_the_results": {"notes": ["The plasma frequency is 1.95 eV in the ab plane and 1.82 along c, with a root mean square of 1.90. On their own k-mesh, these sums have 0.65 states per eV and atom at the Fermi level.", "The resistivity times λ is 36.6 × 10⁻¹⁶ Ω m² in the ab plane and 46.1 along c, with a harmonic mean of 39.3.", "The remaining notes are on the crystal's structure and ground state.", "The ground state's Fermi level lies about 0.7 eV below a gap of about 1.3 eV, with 2 holes between them for every 14 atoms.", "Spin–orbit coupling takes the ground state's density of states at the Fermi level from 0.62 to 0.35 per eV per atom. So large a change may come from a sharp peak, and is then unreliable."]}, "run_times": {"this_property": ["r²SCAN+rVV10 single point with band energies, 5 runs (14 atoms, 108 k-points): from 17 s (bands at 32 k-points) to 89 s (bands at 320 k-points) on 16 vCPUs (AMD EPYC), summing to 4.3 min.", "BoltzTraP2, band interpolation and Boltzmann transport, 3 runs (14 atoms, 5 bands): from 2 s (32 irreducible k-points) to 2 s (186 irreducible k-points) on 4 vCPUs (Intel Xeon), summing to 6 s.", "Together these used 69 vCPU-minutes."]}}